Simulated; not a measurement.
{"formula": "Rb2KMnH6", "space_group": "Fm-3m", "property": "magnetic ground state among collinear orders", "method": {"name": "r²SCAN", "program": "dft", "known_error": "On insulators without a U in our tests, it told rightly whether a magnet has a net moment or is an antiferromagnet in 124 of 135, missed measured ordered moments by 0.4 μB on average, and gave an order to 9 of 22 that really have none. Its competing phases and elements may have used any of our builds. Put on one zero, their energies agreed within 0.13 meV per atom in nine of ten, but about one magnetic run in fifty ended in another state."}, "notes": ["The moments are spins alone, and a site's is that within a sphere whose radius is about 0.4 of its atom's shortest bond."], "caution": "Some of these results are doubtful; see the notes after them.", "structure": {"cell": {"a": 8.546}, "sites": [["Rb", "8c", 0.25, 0.25, 0.25], ["K", "4a", 0, 0, 0], ["Mn", "4b", 0.5, 0.5, 0.5], ["H", "24e", 0.3041, 0, 0]], "relaxed_in": "r²SCAN", "starting_structure": "a calculated one from the Alexandria database"}, "values": {"magnetic_order": "ferromagnetic", "kind_of_order_is_decided_in_this_method": false, "net_moment_μB_per_formula_unit": 2.0, "magnetisation_T": 0.15, "site_moments_μB": {"Mn": 1.61}, "list_of_orders_from_another_structure_or_filling": [{"order": "spins opposed in 2/3 of the Mn–Mn pairs at 6.04 Å", "energy_meV_per_magnetic_atom": -253}, {"order": "spins opposed in half of the Mn–Mn pairs at 6.04 Å", "energy_meV_per_magnetic_atom": -57}, {"order": "parallel spins", "energy_meV_per_magnetic_atom": 0}, {"order": "no moments", "energy_meV_per_magnetic_atom": 1588}]}, "ground_state": {"method": "r²SCAN", "program": "dft", "energy_above_hull_meV_per_atom": 10}, "notes_on_the_results": {"notes": ["By their coarse meshes of k-points, the list's energies can be several meV off.", "The magnetic order is undecided, since no other order was obtained on this structure. The values are for the one that reached it.", "This is the lowest state found from seven collinear starts. The list's distances and energies, per Mn, are from rougher runs with fewer k-points, on the structure to which parallel spins first relaxed. With the two compared states relaxed and with the full k-points, the lowest of them no longer lies lower. In the list, the states at −57, 0 and +1588 are metals.", "Parallel spins gain 256 meV per Mn by a distortion that changes the crystal's symmetry, to which an opposed start led. No other order was obtained there, so none is compared with it.", "A distortion to a lower symmetry strains the crystal by up to 0.3% and shifts atoms by up to 0.01 Å, which is averaged out in the structure that is given.", "The list is from before parallel spins gained 256 meV per Mn, so its differences hold much of that gain, and aren't couplings of the spins.", "Without a U, the gap in r²SCAN of a compound with moments on an open d shell can be several times too narrow."]}}